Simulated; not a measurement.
{"property": "core-level binding energies and their shifts (XPS)", "surface": "bare Ru(0001)", "species": "MeCHO (acetaldehyde), after a reaction on the surface. It is split into C2H3O (bonded to the surface's Ru) and H (bonded to the surface's Ru). Within the adsorbate 1 C–H bond opened.", "structure_from": "r²SCAN+rVV10 in our DFT code relaxed it, after a search with a learned potential. That search was for the whole adsorbate and met this product on the way, so other products may lie lower, and the barrier to it wasn't calculated. In that functional it lies at -1.89 eV from the clean slab and the free adsorbate.", "series": ["Core levels of the products of the adsorption of aldehydes and ketones on bare Ru(0001), changing the groups on the carbonyl", "Core levels of the products of the adsorption of MeCHO on the close-packed faces of bare metals, changing the metal", "Core levels of the products of the adsorption of MeCHO on the metals, nitrides and oxides that meet in selective deposition, changing the surface", "Core levels of the products of the adsorption of MeCHO on Ru(0001), changing how the surface is ended"], "slab": "The slab was cut from the bulk crystal, with 4 atomic layers. The lowest 2 are held at the bulk's places. Here its cell has 64 Ru, 2 C, O and 4 H in all, on 1.01 nm², which makes 0.99 of the added species per nm².", "definition": "A binding energy is the energy that takes one electron out of that atom's core shell, with the other electrons relaxed and the nuclei held, as in the main line of an X-ray photoelectron spectrum (XPS). It counts from the Fermi level. For a shift from a gas, the clean face's work function is added. A shift is this line less the other, so that a positive one is a higher binding energy. Its initial-state part is the change in the depth of the shell's Kohn–Sham level without a hole, and its final-state part is the rest, which is negative where the hole is better screened. Satellites, multiplets and vibrations are left out.", "method": "Plane-wave PAW DFT in VASP 6.6.1, in r²SCAN, RPBE and PBEsol, all on that one structure, with a cutoff of 450 eV, real-space projectors, Gaussian smearing of 0.15 eV, a shifted 3×3 mesh, and the Coulomb kernel cut off across the vacuum. The PAW files are Ru, C, O and H. Each energy is the difference of two self-consistent total energies, with and without the hole (ΔSCF). The hole is spherical and has no spin, and the rest of the core is frozen. The runs have no spin. The electron goes to the Fermi level. Our own classical correction, for a charge and its mirror image with the calculated dipole, takes out the repulsion of the hole's periodic images. Charges are Bader's, from critic2, and count the hole's own. They're only a rough guide to a shift, since a hole makes its atom's basin swell, and the border between two atoms of one element moves easily. So a species' gain of Bader electrons overstates what the hole draws from the slab, most of all where its atom is bonded to the surface. A bond here is a distance within about 0.4 Å of the sum of two covalent radii.", "scale": "The calculation gives only differences, so each functional is made to match one measured line of each element, which no shift depends on: O 1s at 539.9 eV in H2O gas (as given by Ozaki et al., 2016); C 1s at 290.84 eV in CH4 gas (as given by Wang and Chong, 2025); Ru 3d5/2 at 280 eV from the Fermi level in ruthenium (as given by the X-Ray Data Booklet).", "known_errors": "Our lab check was on faces of metals, clean and with atoms or small molecules. r²SCAN missed 19 measured shifts of the substrate's own top atoms by 0.07 eV on average, or 20% of their mean size (RPBE by 0.06 eV and PBEsol by 0.06 eV), and by 0.1 at most, and had the right sign in 15 of the 15 of 0.2 eV or more. It missed 34 binding energies by 0.20 eV on average, or 0.05% (RPBE by 0.26 eV and PBEsol by 0.27 eV), and by 0.7 at most. In a change of those from one species or surface to another it missed by 0.29 eV, or 23% of the changes' mean size. That met our own marks. On the molecules by which we chose the PAW files, r²SCAN's shifts differed on average from those of all-electron PySCF, whose whole core relaxes, by 0.03 eV for O (2%; 8 molecules; 0.05 eV in the final-state part alone), 0.05 eV for C (1%; 10 molecules; 0.03 eV in the final-state part alone) and 0.34 eV for Ru (5%; 3 molecules; 0.07 eV in the final-state part alone). In tests on Al, Cu or Ru, a line moved by 0.02 eV on average and 0.07 at most with the holes twice as far apart, at the same coverage (6 holes, in PBEsol); by 0.01 eV on average and 0.02 at most with a finer k-mesh (6 holes, in PBEsol); by 0.04 eV on average and 0.14 at most with a cutoff of 600 eV and exact projectors (6 holes, in r²SCAN). At the top of a tall species the holes' distance moved one by 0.11 eV. No thicker slab of a metal was tested. No shift of a surface species from a free molecule was checked against measurements, and such a one also has the error of the face's vacuum level. The lines are for this coverage, and include the field of the species in the other cells. In three PBEsol tests outside metals, a quarter of the coverage moved a line by 0.14 to 0.37 eV, or 14 to 27% of the species' change to the vacuum level. A line also depends on its structure: bonds 0.02 Å shorter moved one molecule's Hf 4f by 0.22 eV.", "substrate": {"about": "Its own lines are of a hole in a supercell of 96 atoms of the bulk crystal, at the slab's calculated lattice. The scales' crystals have lattices of their own, so even a pure metal's line can differ a little from the one that sets its scale.", "binding_energy_eV": {"Ru 3d5/2": {"r²SCAN": 279.99, "RPBE": 280.0, "PBEsol": 279.99}}, "clean_face's_work_function_eV": {"r²SCAN": 5.05, "RPBE": 4.87, "PBEsol": 5.17}, "work_function_with_the_species_in_r²SCAN_eV": 4.64}, "lines": [{"line": "O 1s", "atom": "O1", "which_is": "O in C2H3O, bonded to C, and to Ru of the surface", "atoms_like_it_with_itself": 1, "bond_lengths_ang": {"C": [1.26], "surface Ru": [2.12]}, "height_over_the_clean_face's_outermost_heavy_atom_ang": 2.0, "binding_energy_eV": {"r²SCAN": 530.87, "RPBE": 530.89, "PBEsol": 531.02}, "shifts": [{"from": "free MeCHO's O bonded to C", "eV": {"r²SCAN": -2.53, "RPBE": -2.67, "PBEsol": -2.37}, "initial-state_part_in_r²SCAN_eV": 1.75, "final-state_part_in_r²SCAN_eV": -4.28}], "in_r²SCAN": {"bader_charge_without_and_with_the_hole_e": [-1.11, -0.75], "species'_gain_of_bader_electrons_with_the_hole": 0.81, "correction_for_the_hole's_images_already_included_eV": 0.0}}, {"line": "C 1s", "atom": "C2", "which_is": "C in C2H3O, bonded to O and C, and to Ru of the surface", "atoms_like_it_with_itself": 1, "bond_lengths_ang": {"O": [1.26], "C": [1.5], "surface Ru": [2.02]}, "height_over_the_clean_face's_outermost_heavy_atom_ang": 1.9, "binding_energy_eV": {"r²SCAN": 285.2, "RPBE": 285.14, "PBEsol": 285.33}, "shifts": [{"from": "free MeCHO's C bonded to H, O and C", "eV": {"r²SCAN": -3.82, "RPBE": -3.87, "PBEsol": -3.52}, "initial-state_part_in_r²SCAN_eV": 0.94, "final-state_part_in_r²SCAN_eV": -4.76}], "in_r²SCAN": {"bader_charge_without_and_with_the_hole_e": [0.61, -0.26], "species'_gain_of_bader_electrons_with_the_hole": 1.08, "correction_for_the_hole's_images_already_included_eV": 0.0}}, {"line": "C 1s", "atom": "C3", "which_is": "C in C2H3O, bonded to 3 H and C", "atoms_like_it_with_itself": 1, "bond_lengths_ang": {"H": [1.09, 1.09, 1.09], "C": [1.5]}, "height_over_the_clean_face's_outermost_heavy_atom_ang": 3.1, "binding_energy_eV": {"r²SCAN": 284.41, "RPBE": 284.45, "PBEsol": 284.36}, "shifts": [{"from": "free MeCHO's C bonded to 3 H and C", "eV": {"r²SCAN": -2.02, "RPBE": -2.1, "PBEsol": -1.95}, "initial-state_part_in_r²SCAN_eV": 0.58, "final-state_part_in_r²SCAN_eV": -2.6}], "in_r²SCAN": {"bader_charge_without_and_with_the_hole_e": [-0.03, -1.13], "species'_gain_of_bader_electrons_with_the_hole": 0.58, "correction_for_the_hole's_images_already_included_eV": -0.09}}, {"line": "Ru 3d5/2", "atom": "Ru4", "which_is": "surface Ru bonded to H and 9 Ru, and to C of the species", "atoms_like_it_with_itself": 1, "bond_lengths_ang": {"H": [1.84], "Ru": "2.67 to 2.77", "species C": [2.02]}, "height_over_the_clean_face's_outermost_heavy_atom_ang": 0.1, "binding_energy_eV": {"r²SCAN": 279.79, "RPBE": 279.8, "PBEsol": 279.78}, "shifts": [{"from": "the substrate's own line", "eV": {"r²SCAN": -0.2, "RPBE": -0.19, "PBEsol": -0.21}, "initial-state_part_in_r²SCAN_eV": -0.25, "final-state_part_in_r²SCAN_eV": 0.05}], "in_r²SCAN": {"bader_charge_without_and_with_the_hole_e": [0.14, -0.18], "correction_for_the_hole's_images_already_included_eV": 0.0}}, {"line": "Ru 3d5/2", "atom": "Ru5", "which_is": "surface Ru bonded to H and 9 Ru", "atoms_like_it_with_itself": 2, "bond_lengths_ang": {"H": [1.94], "Ru": "2.56 to 2.77"}, "height_over_the_clean_face's_outermost_heavy_atom_ang": 0.0, "binding_energy_eV": {"r²SCAN": 279.61, "RPBE": 279.62, "PBEsol": 279.63}, "shifts": [{"from": "the substrate's own line", "eV": {"r²SCAN": -0.38, "RPBE": -0.37, "PBEsol": -0.36}, "initial-state_part_in_r²SCAN_eV": -0.3, "final-state_part_in_r²SCAN_eV": -0.08}], "in_r²SCAN": {"bader_charge_without_and_with_the_hole_e": [0.03, -0.25], "correction_for_the_hole's_images_already_included_eV": 0.0}}, {"line": "Ru 3d5/2", "atom": "Ru6", "which_is": "surface Ru bonded to 9 Ru, and to O of the species", "atoms_like_it_with_itself": 1, "bond_lengths_ang": {"Ru": "2.59 to 2.76", "species O": [2.12]}, "height_over_the_clean_face's_outermost_heavy_atom_ang": 0.0, "binding_energy_eV": {"r²SCAN": 279.84, "RPBE": 279.85, "PBEsol": 279.87}, "shifts": [{"from": "the substrate's own line", "eV": {"r²SCAN": -0.15, "RPBE": -0.15, "PBEsol": -0.12}, "initial-state_part_in_r²SCAN_eV": -0.1, "final-state_part_in_r²SCAN_eV": -0.05}], "in_r²SCAN": {"bader_charge_without_and_with_the_hole_e": [0.18, -0.11], "correction_for_the_hole's_images_already_included_eV": 0.0}}], "agreement_of_the_functionals": {"shifts_whose_sign_they_agree_on": 6, "shifts_whose_sign_they_disagree_on": 0, "their_mean_span": "0.15 eV, or 10% of the shifts' mean size"}, "clean_face's_top_atoms'_binding_energies_in_r²SCAN_eV": ["Ru bonded to 9 Ru, 0.0 Å deep: 279.65", "Ru bonded to 12 Ru, 2.0 Å deep: 280.16"], "structure": {"about": "In Å, with z along the outward normal. The atoms with lines are numbered, and the rest of the species and the slab's nearest atoms follow.", "cell_ang": [[10.788, 0.0, 0.0], [-5.394, 9.343, 0.0], [0.0, 0.0, 21.0]], "atoms": ["O1 0.00 0.00 0.00", "C2 0.76 -1.00 -0.13", "C3 1.48 -1.47 1.10", "Ru4 0.72 -2.00 -1.88", "Ru5 -2.05 -2.06 -2.01", "Ru6 -0.64 0.32 -2.00", "H 0.78 -1.52 1.93", "H 2.25 -0.74 1.35", "H 1.95 -2.44 0.94", "H -0.62 -2.86 -0.96", "Ru -3.34 -1.26 -4.08", "Ru -1.98 -3.60 -4.07", "Ru -2.00 1.08 -4.07", "Ru 0.70 1.07 -4.08", "Ru -0.64 -1.27 -4.07", "Ru -4.69 -2.04 -2.03", "Ru -3.35 -4.37 -2.03", "Ru 2.05 -1.27 -4.08", "Ru 2.08 0.33 -2.02", "Ru 3.42 -2.05 -2.03", "Ru -3.35 0.30 -2.03", "Ru 0.71 2.66 -2.04", "Ru -2.01 2.66 -2.03", "Ru 2.06 -4.37 -2.03", "Ru -0.65 -4.40 -2.01", "Ru 0.70 -3.61 -4.11"]}, "run_times": ["the ground state of a slab in VASP, in PBEsol and then RPBE and then r²SCAN (71 atoms): 1,307 s on 16 vCPUs (Intel Xeon).", "a core hole of a slab in VASP, in PBEsol and then RPBE and then r²SCAN, 6 runs (71 atoms): 1,164 to 1,982 s each on 16 vCPUs (AMD EPYC, Intel Xeon)."]}